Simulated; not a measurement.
{"formula": "AgIrF7", "space_group": "Pnma", "property": "phonon spectrum", "method": {"name": "harmonic phonons by finite displacements in r²SCAN", "program": "Our DFT code for the forces and phonopy 4.13 for the interpolation, with our own scripts for the force constants and sums", "known_error": "In our tests of r²SCAN, 11 of 136 crystals with a measured structure had an imaginary mode, and in 7 crystals whose lowest mode was at 20i to 73i cm⁻¹, VASP's lay within 9 cm⁻¹ of it."}, "notes": ["The zone's boundary is listed only where a wave doubles the cell.", "A negative frequency is an imaginary one.", "Wavevectors q are in the reciprocal axes of the conventional cell.", "The values leave out spin–orbit coupling.", "The remaining notes are on the crystal's structure and ground state.", "The magnetic orders were compared without spin–orbit coupling, which is strong on Ir, and can change which is lowest.", "r²SCAN can choose the wrong magnetic order, or give one to a crystal that really has none."], "caution": "Some of these results are doubtful; see the notes after them.", "values": {"has_imaginary_modes": null, "highest_frequency_cm-1": 711, "optical_frequencies_at_gamma_cm-1": [-15, 10, 32, 35, 36, 36, 37, 41, 47, 48, 49, 50, 58, 60, 60, 64, 65, 73, 76, 78, 87, 95, 95, 96, 99, 100, 101, 107, 111, 115, 128, 147, 151, 152, 152, 154, 157, 174, 176, 191, 193, 194, 203, 222, 223, 224, 225, 226, 226, 228, 228, 233, 235, 236, 237, 238, 239, 239, 242, 246, 247, 249, 249, 255, 255, 255, 261, 276, 277, 282, 283, 283, 285, 317, 318, 320, 321, 416, 424, 548, 548, 562, 565, 566, 578, 595, 598, 600, 600, 611, 611, 618, 620, 624, 624, 626, 632, 636, 638, 643, 645, 706, 707, 708, 709], "frequencies_at_zone_boundary_cm-1": {"q = (0, 0, 1/2)": [3, 3, 18, 18, 21, 21, 29, 29, 37, 37, 41, 41, 51, 51, 52, 52, 61, 61, 70, 70, 76, 76, 83, 83, 85, 85, 96, 96, 100, 100, 108, 108, 140, 140, 146, 146, 150, 150, 154, 154, 174, 174, 193, 193, 197, 197, 222, 222, 225, 225, 227, 227, 228, 228, 234, 234, 237, 237, 239, 239, 240, 240, 248, 248, 249, 249, 255, 255, 258, 258, 276, 276, 283, 283, 284, 284, 317, 317, 321, 321, 422, 422, 548, 548, 563, 563, 577, 577, 598, 598, 600, 600, 617, 617, 620, 620, 622, 622, 626, 626, 637, 637, 644, 644, 707, 707, 709, 709], "q = (1/2, 0, 0)": [12, 12, 22, 22, 27, 27, 30, 30, 36, 36, 43, 43, 47, 47, 52, 52, 68, 68, 68, 68, 76, 76, 85, 85, 89, 89, 99, 99, 112, 112, 124, 124, 126, 126, 136, 136, 152, 152, 164, 164, 191, 191, 200, 200, 215, 215, 218, 218, 221, 221, 227, 227, 228, 228, 232, 232, 234, 234, 237, 237, 238, 238, 240, 240, 248, 248, 252, 252, 255, 255, 259, 259, 277, 277, 283, 283, 317, 317, 320, 320, 501, 501, 502, 502, 561, 561, 571, 571, 596, 596, 600, 600, 610, 610, 619, 619, 626, 626, 628, 628, 639, 639, 645, 645, 708, 708, 711, 711], "q = (1/2, 0, 1/2)": [15, 15, 17, 17, 22, 22, 32, 32, 43, 43, 44, 44, 45, 45, 54, 54, 66, 66, 74, 74, 76, 76, 84, 84, 87, 87, 89, 89, 125, 125, 126, 126, 130, 130, 131, 131, 156, 156, 157, 157, 192, 192, 197, 197, 216, 216, 217, 217, 223, 223, 227, 227, 231, 231, 231, 231, 233, 233, 238, 238, 238, 238, 240, 240, 248, 248, 252, 252, 256, 256, 259, 259, 277, 277, 283, 283, 317, 317, 320, 320, 501, 501, 501, 501, 564, 564, 570, 570, 598, 598, 599, 599, 614, 614, 622, 622, 622, 622, 624, 624, 639, 639, 645, 645, 709, 709, 710, 710], "q = (0, 1/2, 0)": [19, 19, 22, 22, 30, 30, 37, 37, 39, 39, 48, 48, 51, 51, 54, 54, 59, 59, 67, 67, 76, 76, 91, 91, 98, 98, 98, 98, 105, 105, 109, 109, 128, 128, 134, 134, 151, 151, 153, 153, 175, 175, 193, 193, 195, 195, 219, 219, 221, 221, 226, 226, 226, 226, 234, 234, 236, 236, 242, 242, 242, 242, 249, 249, 250, 250, 255, 255, 258, 258, 275, 275, 278, 278, 287, 287, 320, 320, 321, 321, 421, 421, 548, 548, 569, 569, 573, 573, 593, 593, 597, 597, 614, 614, 618, 618, 625, 625, 626, 626, 642, 642, 644, 644, 707, 707, 707, 707], "q = (0, 1/2, 1/2)": [25, 25, 27, 27, 30, 30, 31, 31, 40, 40, 40, 40, 46, 46, 58, 58, 64, 64, 67, 67, 78, 78, 88, 88, 97, 97, 98, 98, 103, 103, 109, 109, 126, 126, 136, 136, 150, 150, 153, 153, 175, 175, 192, 192, 194, 194, 218, 218, 223, 223, 226, 226, 226, 226, 234, 234, 237, 237, 241, 241, 243, 243, 249, 249, 251, 251, 254, 254, 258, 258, 274, 274, 279, 279, 288, 288, 319, 319, 322, 322, 421, 421, 548, 548, 569, 569, 572, 572, 592, 592, 596, 596, 613, 613, 614, 614, 627, 627, 631, 631, 642, 642, 644, 644, 707, 707, 708, 708], "q = (1/2, 1/2, 1/2)": [25, 25, 25, 25, 33, 33, 33, 33, 43, 43, 43, 43, 58, 58, 58, 58, 69, 69, 69, 69, 85, 85, 85, 85, 90, 90, 90, 90, 118, 118, 118, 118, 133, 133, 133, 133, 153, 153, 153, 153, 193, 193, 193, 193, 217, 217, 217, 217, 221, 221, 221, 221, 229, 229, 229, 229, 235, 235, 235, 235, 243, 243, 243, 243, 250, 250, 250, 250, 256, 256, 256, 256, 281, 281, 281, 281, 320, 320, 320, 320, 501, 501, 501, 501, 569, 569, 569, 569, 594, 594, 594, 594, 614, 614, 614, 614, 625, 625, 625, 625, 645, 645, 645, 645, 709, 709, 709, 709], "q = (1/2, 1/2, 0)": [27, 27, 27, 27, 34, 34, 34, 34, 43, 43, 43, 43, 57, 57, 57, 57, 68, 68, 68, 68, 85, 85, 85, 85, 92, 92, 92, 92, 117, 117, 117, 117, 135, 135, 135, 135, 152, 152, 152, 152, 194, 194, 194, 194, 216, 216, 216, 216, 221, 221, 221, 221, 229, 229, 229, 229, 235, 235, 235, 235, 243, 243, 243, 243, 250, 250, 250, 250, 256, 256, 256, 256, 280, 280, 280, 280, 321, 321, 321, 321, 501, 501, 501, 501, 570, 570, 570, 570, 594, 594, 594, 594, 616, 616, 616, 616, 624, 624, 624, 624, 645, 645, 645, 645, 709, 709, 709, 709]}, "dispersion_cm-1": {"(ζ, 0, 0)": {"ζ = 0": [-15, 0, 0, 0, 10, 32, 35, 36, 36, 37, 41, 47, 47, 49, 50, 58, 60, "…", 645, 706, 707, 708, 709], "ζ = 1/4": [-4, 6, 14, 15, 24, 32, 32, 34, 37, 38, 41, 44, 47, 47, 53, "…", 645, 707, 708, 709, 710], "ζ = 1/2": [12, 12, 22, 22, 27, 27, 30, 30, 36, 36, 43, 43, 47, 47, 52, 52, 68, 68, 68, 68, 76, 76, 85, 85, 89, 89, 99, 99, 112, 112, "…", 628, 628, 639, 639, 645, 645, 708, 708, 711, 711]}, "(0, ζ, 0)": {"ζ = 0": [-15, 0, 0, 0, 10, 32, 35, 36, 36, 37, 41, 47, 47, 49, 50, 58, 60, "…", 645, 706, 707, 708, 709], "ζ = 1/4*": [5, 11, 20, 27, 28, 29, 32, 32, 37, 37, 41, 43, 50, 51, 52, "…", 645, 706, 707, 707, 709], "ζ = 1/2": [19, 19, 22, 22, 31, 31, 37, 37, 39, 39, 48, 48, 51, 51, 54, 54, 59, 59, 67, 67, 76, 76, 91, 91, 97, 97, 98, 98, 105, 105, "…", 627, 627, 642, 642, 644, 644, 707, 707, 707, 707]}, "(0, 0, ζ)": {"ζ = 0": [-15, 0, 0, 0, 10, 32, 35, 36, 36, 37, 41, 47, 47, 49, 50, 58, 60, "…", 645, 706, 707, 708, 709], "ζ = 1/4": [-14, 11, 11, 11, 18, 28, 29, 33, 34, 38, 40, 48, 49, 50, 52, "…", 645, 706, 707, 708, 709], "ζ = 1/2": [3, 3, 19, 19, 21, 21, 29, 29, 37, 37, 41, 41, 51, 51, 52, 52, 61, 61, 70, 70, 76, 76, 83, 83, 85, 85, 96, 96, 100, 100, "…", 626, 626, 637, 637, 644, 644, 707, 707, 709, 709]}}, "density_of_states": {"bin_width_cm-1": 40, "percent_of_modes": [9, 11, 9, 7, 6, 13, 13, 4, 2, 0, 1, 1, 1, 2, 7, 8, 3, 4], "percent_imaginary": 0.1}, "mean_frequency_cm-1": null, "zero_point_energy_meV_per_atom": null, "vibrational_entropy_J_per_K_mol_atoms": null, "isochoric_heat_capacity_J_per_K_mol_atoms": null}, "structure": {"cell": {"a": 7.891, "b": 7.078, "c": 10.386}, "sites": [["Ag", "4c", 0.1495, 0.25, 0.245], ["Ir", "4c", 0.3057, 0.25, 0.5587], ["F", "4c", 0.0208, 0.25, 0.0154], ["F", "4c", 0.0946, 0.25, 0.6318], ["F", "4c", 0.401, 0.25, 0.2039], ["F", "8d", 0.1189, 0.5657, 0.1793], ["F", "8d", 0.2352, 0.0674, 0.4365]], "relaxed_in": "r²SCAN", "starting_structure": "a measured one from the Crystallography Open Database"}, "ground_state": {"method": "r²SCAN", "program": "our DFT code", "energy_above_hull_meV_per_atom": 7, "magnetic_order": "antiferromagnetic"}, "notes_on_the_results": {"notes": ["The force constants are from frozen waves at 8 distinct wavevectors, on a superlattice that is at least 14 Å across. The softest waves were calculated again with more k-points. One more wave was calculated, where the interpolation was imaginary. 2 further waves were calculated apart, and the interpolation doesn't use them.", "With so small a gap the electrons are smeared by 0.15 eV, as a metal's are, which can put some of them across it.", "The band gap in r²SCAN is too small for Born charges, so the LO–TO splitting is left out near Γ, and the top of each band of modes may be too low. So may the highest frequency, and any gap between the bands may be too wide or not be real.", "It isn't settled whether any mode is imaginary. The lowest calculated mode is 15i cm⁻¹ at Γ. That mode's stiffness is within the calculation's noise of zero. It has 93% of its kinetic energy on F. F moves furthest.", "The sums over the modes don't count as values, since they need every mode to be real, which is in doubt. With every imaginary mode, which is 0.1% of all, taken as a real one of the same size, the sums over the zone give a mean frequency of 277 cm⁻¹, a zero-point energy of 51.6 meV per atom, and at 298 K an entropy of 29.7 and a heat capacity of 20.6 J/(K·mol of atoms). The lowest gap in the spectrum runs from 288 to 317 cm⁻¹.", "The forces are those of its calculated antiferromagnetic order at 0 K.", "The dispersion's lines are in the reciprocal axes of the conventional cell, and run from Γ up to the wave that doubles the primitive cell. A point with * is interpolated, which is least sure for the lowest branches, and can make a real mode imaginary. Here the interpolation may well make the lowest modes too soft. Without the LO–TO splitting, its longitudinal modes may be too low at ζ = 0, and any interpolated point is less sure. Only the lowest and the highest modes are listed, and … stands for the rest.", "The remaining notes are on the crystal's structure and ground state.", "The ground state's band edges weren't searched for again with spin–orbit coupling, so its gap with that may be too wide.", "Without a U, the gap in r²SCAN of a compound with moments on an open d shell can be several times too narrow."]}, "run_times": {"this_property": ["Our DFT code, r²SCAN single point, 309 runs (spin-polarised): from 69 s (36 atoms, 72 k-points) to 20 min (72 atoms, 96 k-points) on 16 vCPUs, summing to 34 h.", "Our DFT code, r²SCAN single point, 50 runs (spin-polarised): from 4.8 min (72 atoms, 96 k-points) to 22 min (180 atoms, 30 k-points) on 32 vCPUs, summing to 7.5 h.", "phonopy, phonon spectrum and thermal properties from given force constants (36 atoms): 3 s on 4 vCPUs (Intel Xeon).", "phonopy, phonon density of states from given force constants (36 atoms): 2 s on 4 vCPUs (AMD EPYC).", "phonopy, phonon dispersion from given force constants (36 atoms): 2 s on 4 vCPUs (AMD EPYC).", "Together these used 782 vCPU-hours."]}}